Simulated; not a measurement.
{"formula": "In7AlP8", "space_group": "F-43m", "property": "point defect", "of": {"defect": "In on Al's site"}, "method": {"name": "HSE06 supercell at one k-point, with the atoms held where r²SCAN+rVV10 left them after a search in PBEsol, and corrected for its size", "program": "VASP 6.6.1, with our DFT code for the band gap and the permittivities, and pydefect 0.10.1 for the correction", "known_error": "This sort of defect wasn't checked systematically, but donors' levels deeper than 0.1 eV were 0.3 eV from measured ones on average, and anion vacancies' 0.5 eV."}, "notes": ["Charges from +2 to −2 were calculated, in a supercell of 64 atoms whose images lie 11.7 Å apart. There, at one mean-value k-point, away from Γ, VASP relaxed 13 defect structures with PBEsol, and then, with r²SCAN+rVV10, the best at each charge that the defect held. A relaxation stops, often at its first step in the second functional, once it is predicted to gain under 4 meV more in the first or 8 meV in the second, and that gain is counted. One that runs out of steps may have up to 50 meV left. The size correction (after Kumagai and Oba) uses a static permittivity of 12.0.", "VASP then ran HSE06 on one of the defect's structures and on the perfect cell, with the atoms held. Those are the states that were stable in r²SCAN or might become so, and the hybrid hasn't tested any other charge. The valence-band top is the perfect cell's highest level, moved by r²SCAN's step from its k-point to the true top, and the gap of 1.7 eV is HSE06's by our DFT code.", "An electron that might trap itself beside it wasn't sought. Only the nearest neighbours are listed, so longer bonds may be left out.", "The remaining notes are on the crystal's structure and ground state.", "The gap in r²SCAN+rVV10 is typically 20 to 30% too narrow, by our tests."], "structure": {"cell": {"a": 11.663}, "sites": [["In", "4a", 0, 0, 0], ["In", "24g", 0.0006, 0.25, 0.25], ["Al", "4b", 0.5, 0.5, 0.5], ["P", "16e", 0.3806, 0.3806, 0.3806], ["P", "16e", 0.875, 0.875, 0.875]], "relaxed_in": "r²SCAN+rVV10", "starting_structure": "an ordered model of a disordered alloy, made by putting other elements into a structure from the Materials Project or the Crystallography Open Database and relaxing it with the learned potential PET-OMat"}, "values": {"host_band_gap_eV": 1.7, "stable_charges": [0], "transition_levels": []}, "ground_state": {"method": "r²SCAN+rVV10", "program": "our DFT code", "energy_above_hull_meV_per_atom": 9, "magnetic_order": "none"}, "notes_on_the_results": {"notes": ["The defect is neutral at every Fermi level, with no level found in the gap. No positive state was found to be stable in the gap. No negative state was found to be stable in the gap.", "Counting from the valence-band top, the study from r²SCAN+rVV10's energies, in the same gap, has no level in the gap.", "At a charge of 0, it has 4 P at 2.56 Å, where Al had 4 P at 2.41 Å."]}, "run_times": {"this_property": ["Our DFT code, r²SCAN single point, 2 runs (16 atoms): 6 s (3×3×3 k-mesh) and 10 s (5×5×5 k-mesh) on 4 vCPUs (AMD EPYC).", "Our DFT code, r²SCAN single point with band energies, 3 runs (16 atoms): from 11 s (3×3×3 k-mesh, bands at 2 k-points) to 17 s (4×4×4 k-mesh, bands at 4 k-points) on 4 vCPUs (AMD EPYC), summing to 42 s.", "Our DFT code, HSE06 single point (16 atoms, 4×4×4 k-mesh): 47 s on 16 vCPUs (AMD EPYC).", "Our DFT code, r²SCAN DFPT Γ-point phonons, permittivity and Born charges with their ground state (16 atoms, 4×4×4 k-mesh, 4×4×4 k-mesh for the density and further k-points of its own for the field's response): 74 s on 16 vCPUs (AMD EPYC).", "pydefect, finite-size charge corrections, 13 runs: 2 to 3 s each on 4 vCPUs, summing to 29 s.", "Its runs, timed or not, include those on the perfect crystal, and the semilocal search for the defect's structures."]}}